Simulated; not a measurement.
{"formula": "Hg2Sb2O7", "space_group": "Fd-3m", "property": "dielectric response", "method": {"name": "r²SCAN perturbation theory, at 0 K", "program": "dft", "known_error": "In our tests against measurements, in r²SCAN, electronic permittivities of main-group and closed-shell compounds were typically 4% too high (65 crystals), and static ones under 20 were 4% off (85, mostly measured at room temperature)."}, "notes": ["In our tests on crystals that have gaps under 1.5 eV and no Pb or Bi, the electronic permittivity was up to 40% off.", "The indices and the reflectance, at normal incidence, hold well below the gap and above the vibrations, and the polarisability is by Clausius and Mossotti's relation.", "Tensors have x along a and y in the plane of a and b, and a Born tensor is that of the atom at its site's listed position, with a row for each direction of the field. An element's sites are numbered in the structure's order.", "The listed frequencies are harmonic, at Γ and transverse, with each degenerate set given once. Stability away from Γ wasn't calculated.", "The values leave out spin–orbit coupling.", "The remaining notes are on the crystal's structure and ground state.", "With spin–orbit coupling a gap in r²SCAN is usually too narrow, so it needn't be nearer the real one than the gap without."], "caution": "Some of these results are doubtful; see the notes after them.", "structure": {"origin_choice": 2, "cell": {"a": 10.397}, "sites": [["Hg", "16c", 0, 0, 0], ["Sb", "16d", 0.5, 0.5, 0.5], ["O", "8a", 0.125, 0.125, 0.125], ["O", "48f", 0.4301, 0.125, 0.125]], "relaxed_in": "r²SCAN", "starting_structure": "a calculated one from the Materials Project"}, "values": {"static_permittivity": 14.0, "electronic_permittivity": 5.01, "ionic_permittivity": 9.02, "refractive_index": 2.24, "principal_refractive_indices": [2.238, 2.238, 2.238], "birefringence": 0.0, "reflectance_below_the_gap": 0.146, "electronic_polarisability_Å3_per_formula_unit": 19.2, "static_permittivity_tensor": [[14.0, 0, 0], [0, 14.0, 0], [0, 0, 14.0]], "electronic_permittivity_tensor": [[5.01, 0, 0], [0, 5.01, 0], [0, 0, 5.01]], "born_charges_e": [{"site": "Hg", "mean": 2.62, "tensor": [[2.62, 0.21, 0.21], [0.21, 2.62, 0.21], [0.21, 0.21, 2.62]]}, {"site": "Sb", "mean": 5.14, "tensor": [[5.14, -0.03, -0.03], [-0.03, 5.14, -0.03], [-0.03, -0.03, 5.14]]}, {"site": "O1", "mean": -1.93}, {"site": "O2", "mean": -2.26, "tensor": [[-2.05, 0, 0], [0, -2.37, -0.76], [0, -0.76, -2.37]]}], "infrared_active_frequencies_cm-1": [73, 95, 226, 340, 376, 432, 687], "permittivity_that_each_adds": [0.65, 1.29, 3.13, 0.58, 2.21, 0.4, 0.75], "other_optical_frequencies_cm-1": [64, 77, 150, 157, 198, 208, 257, 274, 303, 328, 337, 437, 454, 476, 505, 592, 739, 810], "highest_polar_longitudinal_frequency_cm-1": 755}, "ground_state": {"method": "r²SCAN", "program": "dft", "energy_above_hull_meV_per_atom": 0, "magnetic_order": "none"}, "notes_on_the_results": {"notes": ["The least direct gap is only 0.79 eV in r²SCAN, whose gaps are usually too narrow, so the electronic permittivity and the figures that grow with it may be too large. In our tests r²SCAN's ε∞ was 7% above measurement in GaAs, but 29% in Cu₂O, whose band edge has d states.", "Of the 9.02 that the ions add to the mean permittivity, 3.13 comes from the vibration at 226 cm⁻¹ (kinetic energy 60% Sb and 38% O), 2.21 from that at 376 cm⁻¹ (83% O and 14% Sb) and 1.29 from that at 95 cm⁻¹ (73% Hg and 21% Sb). The lowest vibration that adds 0.1 or more is at 73 cm⁻¹ (66% Hg and 25% Sb), and adds 0.65. The polar vibrations' mean frequency, weighted by what each adds and taken over inverse squares, is 161 cm⁻¹.", "The lowest optical vibration's kinetic energy is 99% Hg, and the highest one's 100% O.", "The structure's symmetry forbids piezoelectricity.", "The remaining notes are on the crystal's structure and ground state.", "At its size, the gap in r²SCAN is typically 20 to 40% too narrow, by our tests, and can be under half the real one."]}, "run_times": {"this_property": ["r²SCAN DFPT Γ-point phonons, permittivity and Born charges with their ground state (22 atoms, 5×5×5 k-mesh, further k-points of its own for the field's response): 97 s on 16 vCPUs (AMD EPYC)."]}}